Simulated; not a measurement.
{"formula": "PdAu2Bi2", "space_group": "C2/m", "property": "plasma frequency and Fermi velocity", "method": {"name": "r²SCAN", "program": "The DFT code and BoltzTraP2 26.3.1", "known_error": "In our tests on 28 metals, its plasma frequencies missed the measured ones by 13% in the median and were mostly too high, most of all in the magnets Fe and FeSn, at 1.7 and 2.6 times the measured."}, "notes": ["BoltzTraP2 interpolated the bands from 2008 irreducible k-points. The sums over the Fermi surface are at 300 K, without spin–orbit coupling. The plasma frequency is Drude's, unscreened. All electrons are taken to have one mean free path λ, which isn't calculated. Correlations that make electrons heavier are left out."], "structure": {"cell": {"a": 10.545, "b": 3.977, "c": 11.451, "beta": 113.06}, "sites": [["Pd", "4i", 0.2186, 0, 0.3058], ["Au", "4i", 0.0436, 0, 0.8973], ["Au", "4i", 0.1458, 0, 0.5201], ["Bi", "4i", 0.3064, 0, 0.88], ["Bi", "4i", 0.4971, 0, 0.324]], "relaxed_in": "r²SCAN", "starting_structure": "a calculated one from the Alexandria database"}, "values": {"plasma_frequency_eV": 4.76, "rms_fermi_velocity_1e5_m_per_s": 6.57, "resistivity_times_mean_free_path_1e-16_ohm_m2": 15.1, "lowest_plasma_frequency_eV": 4.25, "highest_plasma_frequency_eV": 5.17, "resistivity_times_mean_free_path_along_best_axis_1e-16_ohm_m2": 12.8, "resistivity_times_mean_free_path_along_worst_axis_1e-16_ohm_m2": 19.1}, "ground_state": {"method": "r²SCAN", "program": "dft", "energy_above_hull_meV_per_atom": 70, "magnetic_order": "none"}, "notes_on_the_results": {"notes": ["The plasma frequency is 5.17 eV along b, 4.83 at 10° from a and 4.25 at 10° from the normal to the ab plane, with a root mean square of 4.76. On their own k-mesh, these sums have 0.44 states per eV and atom at the Fermi level.", "The resistivity times λ is 12.8 × 10⁻¹⁶ Ω m² along b, 14.8 at 12° from the normal to the bc plane and 19.1 at 12° from c, with a harmonic mean of 15.1."]}, "run_times": {"this_property": ["r²SCAN single point with band energies, 8 runs (10 atoms, 200 k-points): from 14 s (bands at 111 k-points) to 45 s (bands at 707 k-points) on 16 vCPUs (AMD EPYC), summing to 4.1 min.", "BoltzTraP2, band interpolation and Boltzmann transport, 4 runs (10 atoms, 6 bands): from 5 s (111 irreducible k-points) to 20 s (2,008 irreducible k-points) on 4 vCPUs (AMD EPYC), summing to 37 s.", "Together these used 69 vCPU-minutes."]}}